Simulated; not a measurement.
{"material": "LaIr₂ on c-BN(001)", "family": "contacts to nitride semiconductors", "design": {"semiconductor": "c-BN", "face": "(001)", "contact": "LaIr2"}, "name": "LaIr₂ on c-BN(001)", "semiconductor": "c-BN", "semiconductor_face": "(001)", "contact": "LaIr2", "contact_structure": "relaxed from COD 2310884", "contact_space_group": "Fd-3m", "spin": "none, so any magnetic order is left out", "terminating_element": null, "segregated_element": null, "method": "Periodic cells of alternating semiconductor and contact, each with two interfaces and its own orientation of the contact, which takes the strain. The learned potential PET-MAD chose each cell's endings and arrangement. Our DFT code then relaxed all but the semiconductor's middle in r²SCAN (PAW, 480 eV). A barrier joins r²SCAN's Fermi level to the bulk's HSE06 band edges through the electrostatic potential in that middle, with spin–orbit coupling in the valence edge. It and the interface energy are means of the cell's two interfaces. The interface energy is against the bulk semiconductor and the strained contact, whose strain energy is the learned potential's, at the chemical potentials given, which are in the middle of any range that is left free, and against the pure element for any added atoms. That with no reservoir has each cell at the potentials that favour it least, of those that the two crystals allow. A relaxation has settled once its forces are under 0.12 eV/Å and the next step promises under 0.03 eV, or once they are under 0.35 eV/Å and two steps have gained under 0.03 eV.", "check_against_measurements": {"summary": "This method failed its comparison with measurements on such contacts. Against published electron barriers of 13 contacts on GaN and AlN, it was 1.16 eV off (root mean square), though studies of n-type and p-type layers differ by more than that among themselves. Within one study, the difference between two contacts was 1.00 eV off, which is worse than the 0.42 eV of predicting none. AlGaN₂, BN, most compounds and interface energies are unchecked. That comparison came before the search was made to favour stoichiometric faces, and a rerun of most of its cases was still worse than predicting none. The calculated gaps of GaN and AlN are 3.15 and 5.61 eV, against a measured 3.43 (Liu et al., MRS Proceedings) and 6.02 (Physical Review B 82, 075208, 2010). So these values are this method's, and aren't known to be a real contact's.", "properties": {}}, "notes": ["with one cell, the barrier is that of the arrangement found, and another search could give a different one", "every interface is clean and at 0 K; the search lets the outer 3 to 4 Å of each crystal mix, which for a reactive metal can take up most or all of the contact, as that may be only 11 Å thick", "the search is short and can miss the lowest arrangement, and the barriers have no image lowering or band bending", "the k-mesh is shifted to leave out the zone's centre, so states at a band's very edge aren't sampled; a negative barrier means that the Fermi level lies in the band, and its size is rough", "VASP supplied the band edges' small steps from the k-mesh to the true extrema, and the spin–orbit shift", "in choosing the cells, any more or less N than a stoichiometric face has was priced at whichever end of the semiconductor's range of chemical potentials favours it least"], "electron_barrier_eV": 3.22, "hole_barrier_eV": 2.56, "hse06_band_gap_eV": 5.78, "interface_energy_J_per_m2": 3.03, "interface_energy_with_no_reservoir_J_per_m2": 3.94, "values_are": "means over the cells", "cells_without_a_result": 0, "barrier_standard_error_eV": 1.16, "barrier_standard_error_is": "from the difference between a cell's two interfaces", "chemical_potentials_against_the_elements_eV": {"B": -1.32, "N": -1.32, "La": -1.18, "Ir": -0.59}, "cells": [{"contact_face": "(100)", "contact_strains_percent": [4.9, 4.9], "area_angstrom2": 32.6, "formula": "B48Ir14La9N49", "electron_barrier_eV": 3.22, "hole_barrier_eV": 2.56, "interface_energy_J_per_m2": 3.03, "rough_electron_barriers_at_the_semiconductors_upper_and_lower_faces_from_the_field_in_its_middle_eV": [4.39, 2.06], "k_mesh": [6, 6, 1], "largest_force_eV_per_angstrom": 0.263, "relaxation_settled": true, "thickest_mixed_layer_angstrom": 0.7, "contact_atoms": 23, "contact_atoms_over_3.6_angstrom_from_the_semiconductors": 15, "structure_from_the_learned_potential": {"lattice_angstrom": [[2.555, 5.11, 0.0], [-5.11, 2.555, 0.0], [1.946, -1.64, 33.114]], "species": ["Ir", "Ir", "La", "Ir", "Ir", "La", "B", "La", "N", "N", "N", "B", "B", "B", "B", "N", "N", "N", "N", "N", "B", "B", "B", "B", "B", "N", "N", "N", "N", "N", "B", "B", "B", "B", "B", "N", "N", "N", "N", "N", "B", "B", "B", "B", "B", "N", "N", "N", "N", "N", "B", "B", "B", "B", "B", "N", "N", "N", "N", "N", "B", "B", "B", "B", "B", "N", "N", "N", "N", "N", "B", "B", "B", "B", "B", "N", "N", "N", "N", "N", "B", "B", "B", "B", "B", "N", "N", "N", "N", "N", "B", "B", "B", "B", "B", "N", "N", "N", "N", "N", "B", "B", "B", "La", "N", "Ir", "Ir", "La", "Ir", "Ir", "La", "Ir", "Ir", "La", "Ir", "Ir", "La", "Ir", "Ir", "La"], "cartesian_positions_angstrom": [[-1.354, 5.411, -12.946], [-2.602, 2.925, -12.93], [0.488, 2.909, -12.243], [-2.277, 7.472, -11.319], [0.511, 6.12, -11.211], [-2.156, 4.258, -10.142], [-0.139, 6.371, -9.302], [2.374, 5.13, -8.575], [-2.596, 2.498, -8.531], [-0.467, 5.147, -8.52], [-3.805, 5.137, -8.13], [-0.153, 5.131, -7.155], [-2.573, 2.523, -7.145], [0.293, 2.601, -7.084], [-2.808, 5.081, -7.071], [-0.027, 3.871, -6.353], [-0.023, 1.378, -6.344], [-2.545, 3.79, -6.341], [-2.552, 1.268, -6.328], [-2.538, 6.302, -6.319], [-1.247, 1.292, -5.418], [-3.882, 3.82, -5.405], [1.313, 3.849, -5.4], [-1.32, 6.371, -5.401], [-1.285, 3.824, -5.382], [1.292, 5.117, -4.528], [-3.852, 2.549, -4.528], [1.272, 2.552, -4.511], [-1.283, 2.556, -4.507], [-1.273, 5.099, -4.507], [0.002, 5.108, -3.601], [-2.563, 2.557, -3.602], [-2.556, 5.109, -3.597], [-0.002, 0.001, -3.598], [-0.002, 2.556, -3.595], [0.0, 6.387, -2.71], [-2.555, 3.832, -2.71], [-2.555, 6.387, -2.71], [0.0, 1.278, -2.71], [0.0, 3.832, -2.71], [1.278, 3.832, -1.807], [-1.278, 1.278, -1.807], [-1.278, 3.832, -1.807], [-1.278, 6.387, -1.807], [-3.832, 3.832, -1.807], [1.278, 5.11, -0.903], [-1.278, 2.555, -0.903], [-1.278, 5.11, -0.903], [-3.832, 2.555, -0.903], [-3.832, 5.11, -0.903], [-2.555, 5.11, 0.0], [0.0, 0.0, 0.0], [0.0, 2.555, 0.0], [0.0, 5.11, 0.0], [-2.555, 2.555, 0.0], [-2.555, 6.387, 0.903], [0.0, 1.278, 0.903], [0.0, 3.832, 0.903], [0.0, 6.387, 0.903], [-2.555, 3.832, 0.903], [-1.278, 3.832, 1.807], [-1.278, 6.387, 1.807], [-3.832, 3.832, 1.807], [1.278, 3.832, 1.807], [-1.278, 1.278, 1.807], [-1.278, 5.11, 2.71], [-3.832, 2.555, 2.71], [-3.832, 5.11, 2.71], [1.278, 5.11, 2.71], [-1.278, 2.555, 2.71], [0.004, 2.558, 3.61], [0.002, 5.111, 3.61], [-2.558, 2.553, 3.608], [-2.555, 5.119, 3.608], [0.002, 0.007, 3.611], [-2.554, 3.835, 4.494], [-2.55, 1.277, 4.499], [-2.557, 6.397, 4.501], [0.004, 3.83, 4.502], [-0.0, 1.285, 4.507], [-1.275, 6.394, 5.4], [-3.826, 3.849, 5.413], [1.28, 3.842, 5.417], [-1.278, 1.272, 5.415], [-1.277, 3.829, 5.402], [-1.289, 5.103, 6.282], [-3.815, 2.569, 6.294], [1.275, 5.112, 6.32], [1.284, 2.578, 6.321], [-1.27, 2.546, 6.313], [0.008, 0.027, 7.206], [-2.523, 2.524, 7.204], [-0.035, 5.098, 7.212], [-2.553, 5.147, 7.222], [0.012, 2.55, 7.268], [-0.048, 6.359, 8.087], [0.086, 1.284, 8.105], [-2.502, 6.398, 8.099], [-0.112, 3.841, 8.117], [-2.539, 3.844, 8.165], [-1.264, 6.646, 8.799], [-3.832, 3.699, 8.952], [-1.277, 3.75, 8.973], [1.252, 5.081, 9.791], [-3.854, 2.502, 9.896], [-1.219, 3.271, 11.004], [-3.814, 4.355, 11.114], [-1.296, 6.272, 11.973], [0.73, 3.823, 12.677], [-0.68, 1.203, 12.754], [-2.565, 3.743, 13.799], [-2.604, 6.962, 14.645], [0.038, 5.672, 14.679], [-0.009, 2.51, 15.522], [-1.955, 5.03, 16.41], [-3.189, 2.522, 16.426], [1.302, 5.042, 17.353], [-1.308, 3.143, 18.311], [-3.879, 4.426, 18.292], [-1.233, 6.292, 19.01]]}, "structure_relaxed_in_r2scan": {"lattice_angstrom": [[2.555, 5.11, 0.0], [-5.11, 2.555, 0.0], [1.892, -1.68, 33.164]], "species": ["Ir", "Ir", "La", "Ir", "Ir", "La", "B", "La", "N", "N", "N", "B", "B", "B", "B", "N", "N", "N", "N", "N", "B", "B", "B", "B", "B", "N", "N", "N", "N", "N", "B", "B", "B", "B", "B", "N", "N", "N", "N", "N", "B", "B", "B", "B", "B", "N", "N", "N", "N", "N", "B", "B", "B", "B", "B", "N", "N", "N", "N", "N", "B", "B", "B", "B", "B", "N", "N", "N", "N", "N", "B", "B", "B", "B", "B", "N", "N", "N", "N", "N", "B", "B", "B", "B", "B", "N", "N", "N", "N", "N", "B", "B", "B", "B", "B", "N", "N", "N", "N", "N", "B", "B", "B", "La", "N", "Ir", "Ir", "La", "Ir", "Ir", "La", "Ir", "Ir", "La", "Ir", "Ir", "La", "Ir", "Ir", "La"], "cartesian_positions_angstrom": [[-1.351, 5.411, -12.968], [-2.595, 2.962, -12.944], [0.501, 2.946, -12.277], [-2.253, 7.488, -11.44], [0.525, 6.138, -11.24], [-2.1, 4.233, -10.191], [-0.056, 6.355, -9.321], [2.407, 5.13, -8.645], [-2.5, 2.478, -8.523], [-0.454, 5.153, -8.521], [-3.793, 5.141, -8.12], [-0.155, 5.136, -7.164], [-2.53, 2.518, -7.152], [0.281, 2.601, -7.102], [-2.777, 5.087, -7.077], [-0.023, 3.876, -6.35], [-0.015, 1.377, -6.342], [-2.533, 3.788, -6.342], [-2.55, 1.27, -6.316], [-2.534, 6.307, -6.312], [-1.238, 1.294, -5.423], [-3.873, 3.816, -5.417], [1.324, 3.86, -5.411], [-1.315, 6.37, -5.407], [-1.282, 3.824, -5.387], [1.292, 5.122, -4.525], [-3.845, 2.548, -4.526], [1.279, 2.558, -4.513], [-1.282, 2.558, -4.51], [-1.275, 5.099, -4.507], [0.002, 5.109, -3.608], [-2.557, 2.557, -3.606], [-2.559, 5.106, -3.6], [0.001, 0.0, -3.605], [0.005, 2.556, -3.605], [0.0, 6.387, -2.71], [-2.555, 3.832, -2.71], [-2.555, 6.387, -2.71], [0.0, 1.278, -2.71], [0.0, 3.832, -2.71], [1.278, 3.832, -1.807], [-1.278, 1.278, -1.807], [-1.278, 3.832, -1.807], [-1.278, 6.387, -1.807], [-3.832, 3.832, -1.807], [1.278, 5.11, -0.903], [-1.278, 2.555, -0.903], [-1.278, 5.11, -0.903], [-3.832, 2.555, -0.903], [-3.832, 5.11, -0.903], [-2.555, 5.11, 0.0], [0.0, 0.0, 0.0], [0.0, 2.555, 0.0], [0.0, 5.11, 0.0], [-2.555, 2.555, 0.0], [-2.555, 6.387, 0.903], [0.0, 1.278, 0.903], [0.0, 3.832, 0.903], [0.0, 6.387, 0.903], [-2.555, 3.832, 0.903], [-1.278, 3.832, 1.807], [-1.278, 6.387, 1.807], [-3.832, 3.832, 1.807], [1.278, 3.832, 1.807], [-1.278, 1.278, 1.807], [-1.278, 5.11, 2.71], [-3.832, 2.555, 2.71], [-3.832, 5.11, 2.71], [1.278, 5.11, 2.71], [-1.278, 2.555, 2.71], [0.002, 2.552, 3.618], [0.003, 5.11, 3.62], [-2.558, 2.553, 3.618], [-2.556, 5.112, 3.619], [-0.001, 0.004, 3.618], [-2.553, 3.833, 4.514], [-2.549, 1.276, 4.514], [-2.554, 6.394, 4.514], [0.002, 3.828, 4.514], [0.007, 1.281, 4.518], [-1.274, 6.393, 5.412], [-3.827, 3.842, 5.425], [1.279, 3.837, 5.431], [-1.271, 1.273, 5.425], [-1.276, 3.831, 5.415], [-1.289, 5.102, 6.294], [-3.818, 2.569, 6.3], [1.271, 5.111, 6.329], [1.286, 2.57, 6.333], [-1.264, 2.551, 6.321], [0.008, 0.024, 7.217], [-2.524, 2.533, 7.205], [-0.039, 5.101, 7.218], [-2.552, 5.142, 7.234], [0.015, 2.552, 7.278], [-0.04, 6.368, 8.092], [0.088, 1.286, 8.117], [-2.509, 6.39, 8.112], [-0.099, 3.84, 8.135], [-2.539, 3.843, 8.169], [-1.267, 6.633, 8.791], [-3.827, 3.702, 8.949], [-1.275, 3.742, 8.985], [1.247, 5.105, 9.774], [-3.838, 2.49, 9.915], [-1.191, 3.324, 11.034], [-3.873, 4.292, 11.153], [-1.327, 6.235, 11.958], [0.755, 3.801, 12.697], [-0.753, 1.156, 12.77], [-2.574, 3.69, 13.744], [-2.648, 6.93, 14.707], [0.008, 5.634, 14.734], [-0.006, 2.465, 15.494], [-1.996, 4.958, 16.408], [-3.162, 2.509, 16.402], [1.267, 5.011, 17.39], [-1.324, 3.1, 18.304], [-3.918, 4.428, 18.269], [-1.285, 6.292, 19.032]]}}], "notes_on_the_results": {"notes": ["in cell 1 one or more of the contact's atoms have at least four N neighbours, as in their nitride, which the mixed layer's thickness can miss; the barrier is that of this reacted interface", "the search could add or remove atoms at the chemical potentials given, as if from a reservoir, and the interface energy includes what that gained; had the two crystals been their only source, with pure elements left over, the same cells would give 3.94 J/m², or less if those elements reacted in turn"]}, "run_times": ["structure search with the learned potential PET-MAD, 3 runs (96 to 135 atoms): 529 to 1,119 s each on 16 vCPUs (AMD EPYC, Intel Xeon).", "r²SCAN relaxation in our DFT code (120 atoms): 111 s on 16 vCPUs (Intel Xeon).", "r²SCAN single point in our DFT code (120 atoms): 511 s on 16 vCPUs (Intel Xeon)."]}